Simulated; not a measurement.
{"formula": "La6AgIn", "space_group": "I4/mmm", "property": "plasma frequency and Fermi velocity", "method": {"name": "r²SCAN", "program": "The DFT code and BoltzTraP2 26.3.1", "known_error": "In our tests on 28 metals, its plasma frequencies missed the measured ones by 13% in the median and were mostly too high, most of all in the magnets Fe and FeSn, at 1.7 and 2.6 times the measured."}, "notes": ["BoltzTraP2 interpolated the bands from 525 irreducible k-points. The sums over the Fermi surface are at 300 K, without spin–orbit coupling. The plasma frequency is Drude's, unscreened. All electrons are taken to have one mean free path λ, which isn't calculated. Correlations that make electrons heavier are left out."], "values": {"plasma_frequency_eV": 2.87, "rms_fermi_velocity_1e5_m_per_s": 3.18, "resistivity_times_mean_free_path_1e-16_ohm_m2": 20.3, "lowest_plasma_frequency_eV": 2.74, "highest_plasma_frequency_eV": 2.93, "resistivity_times_mean_free_path_along_best_axis_1e-16_ohm_m2": 18.6, "resistivity_times_mean_free_path_along_worst_axis_1e-16_ohm_m2": 24.9}, "structure": {"cell": {"a": 5.675, "c": 16.23}, "sites": [["La", "4e", 0, 0, 0.2769], ["La", "8g", 0, 0.5, 0.1105], ["Ag", "2a", 0, 0, 0], ["In", "2b", 0, 0, 0.5]], "relaxed_in": "r²SCAN", "starting_structure": "a calculated one from the Alexandria database"}, "ground_state": {"method": "r²SCAN", "program": "dft", "energy_above_hull_meV_per_atom": 48, "magnetic_order": "none"}, "notes_on_the_results": {"notes": ["The plasma frequency is 2.93 eV in the ab plane and 2.74 along c, with a root mean square of 2.87. On their own k-mesh, these sums have 1.02 states per eV and atom at the Fermi level.", "The resistivity times λ is 18.6 × 10⁻¹⁶ Ω m² in the ab plane and 24.9 along c, with a harmonic mean of 20.3."]}, "run_times": {"this_property": ["r²SCAN single point with band energies, 2 runs (8 atoms, 200 k-points): 21 s (bands at 34 k-points) and 32 s (bands at 87 k-points) on 4 vCPUs (AMD EPYC).", "r²SCAN single point with band energies, 5 runs (8 atoms, 200 k-points): from 11 s (bands at 187 k-points) to 26 s (bands at 525 k-points) on 16 vCPUs (AMD EPYC), summing to 99 s.", "BoltzTraP2, band interpolation and Boltzmann transport, 4 runs (8 atoms): from 3 s (7 bands, 34 irreducible k-points) to 4 s (8 bands, 525 irreducible k-points) on 4 vCPUs (AMD EPYC), summing to 13 s.", "Together these used 31 vCPU-minutes."]}}